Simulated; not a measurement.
{"series": "Si atoms through openings in monolayer 1H-WSe₂", "what_changes": "the opening", "about": "These values are gathered from the members' own records, and the series may have further members that aren't given here. A pair of members is compared in the methods that have both. The methods disagree on it if two put it in opposite orders, each by more than any stated margin, and it's otherwise too close to tell if one is within that margin. Signs are counted likewise. A percentage is null where the mean size is within the margin. Agreement between methods doesn't show that they're right.", "quantities": [{"quantity": "the barrier for one neutral atom to pass through, from where it lands on the upper face (0 where it falls into the opening; a low one can hide a deep trap, as it leaves out the energy to get away), in eV", "methods_and_checks": ["Plane-wave PAW DFT in VASP 6.6.1, on a neutral, free-standing sheet. r²SCAN+rVV10 (in TaS₂ and NbS₂, rev-vdW-DF2) relaxed the minima and paths, which the learned potential PET-MAD-S 1.6 proposed, and the other functionals are single points at its structures. Energies are static, with no zero-point terms. This kind missed its only measured barrier: r²SCAN+rVV10 gives 4.2 eV for H through flat graphene, four times the 1.0 eV that one lab infers for it (Sun et al., arXiv:1912.09220), perhaps of another process. H's binding to graphene is within 3% of a value inferred from its lifetime on graphite, and Si's bond in graphene's vacancy within 4% of its imaged length. Six of seven observed sites or moments are right. The exception is H on h-BN, which is seen on B in a thin film, and here rests unbonded. Nothing is checked for the chalcogenides, or for a barrier at a defect. The search can miss a lower path or minimum. Two random cases that were searched again, harder and from another seed, gave the same within 1 meV, which is too few to say how often. The cell's size is still untested for atoms. The other functionals are at the main one's lattice constant, so part of their spread is strain. In graphene and h-BN, RPBE gains about 0.8 eV for each Å by which the sheet's bonds lengthen in all, which can be most of a low barrier, and rev-vdW-DF2 a third of that. "], "members": [{"member": "no defect", "note": "A trap lies on the path, out of which the atom has to climb about 2.7 eV in r²SCAN+rVV10, more than the barrier from above. In r²SCAN+rVV10 the top lies 0.3 eV over the free atom, so a landed atom leaves the sheet more easily than it passes, unless leaving has as high a barrier, which wasn't calculated. In r²SCAN+rVV10 the cell's moment is 2 μB at the upper landing and 0 at the top, so the barrier assumes that the spin changes freely on the way.", "r²SCAN+rVV10": 1.49, "HSE06+D3(BJ)": 1.18, "rev-vdW-DF2": 1.47, "RPBE+D3(0)": 1.72}, {"member": "one Se vacancy in the upper face", "r²SCAN+rVV10": 4.41, "HSE06+D3(BJ)": 4.77, "rev-vdW-DF2": 4.31, "RPBE+D3(0)": 4.17}, {"member": "two Se vacancies, one in each face and as close as they can be", "note": "In r²SCAN+rVV10 the top lies 2.4 eV under the free atom, so the barrier and any rate are only those of moving between two bound sites, and not of getting free. From above the atom first stopped at a height of 2.0 Å, but a way with no hump of over 0.1 eV leads on from there to a minimum that is 0.76 eV lower, in r²SCAN+rVV10 on the quicker settings. So that minimum is taken as the landing. In r²SCAN+rVV10 the opening holds the atom 3.0 eV more tightly than the perfect sheet's face does, so getting away costs more than passing.", "r²SCAN+rVV10": 1.77, "HSE06+D3(BJ)": 1.78, "rev-vdW-DF2": 1.75, "RPBE+D3(0)": 1.71}], "agreement": {"margin": 0.1, "all methods": {"on_each_member's_sign": {"agree": 3, "disagree": 0}, "on_each_pair's_order": {"agree": 2, "disagree": 0, "too_close_to_tell": 1}}, "HSE06+D3(BJ) against r²SCAN+rVV10": {"on_each_member's_sign": {"agree": 3, "disagree": 0}, "on_each_pair's_order": {"agree": 3, "disagree": 0}, "mean_difference": 0.02, "mean_absolute_difference_as_percent_of_the_mean_size": 8.9, "mean_absolute_difference_in_changes_between_members_as_percent_of_their_mean_size": 22.9}, "rev-vdW-DF2 against r²SCAN+rVV10": {"on_each_member's_sign": {"agree": 3, "disagree": 0}, "on_each_pair's_order": {"agree": 3, "disagree": 0}, "mean_difference": -0.0467, "mean_absolute_difference_as_percent_of_the_mean_size": 1.8, "mean_absolute_difference_in_changes_between_members_as_percent_of_their_mean_size": 2.7}, "RPBE+D3(0) against r²SCAN+rVV10": {"on_each_member's_sign": {"agree": 3, "disagree": 0}, "on_each_pair's_order": {"agree": 2, "disagree": 0, "too_close_to_tell": 1}, "mean_difference": -0.0233, "mean_absolute_difference_as_percent_of_the_mean_size": 6.9, "mean_absolute_difference_in_changes_between_members_as_percent_of_their_mean_size": 16.1}}}, {"quantity": "the atom's binding energy in the deepest minimum that was found at the opening with the sheet's atoms in their places, from the free atom (positive where it binds), in eV", "methods_and_checks": ["Plane-wave PAW DFT in VASP 6.6.1, on a neutral, free-standing sheet. r²SCAN+rVV10 (in TaS₂ and NbS₂, rev-vdW-DF2) relaxed the minima and paths, which the learned potential PET-MAD-S 1.6 proposed, and the other functionals are single points at its structures. Energies are static, with no zero-point terms. This kind missed its only measured barrier: r²SCAN+rVV10 gives 4.2 eV for H through flat graphene, four times the 1.0 eV that one lab infers for it (Sun et al., arXiv:1912.09220), perhaps of another process. H's binding to graphene is within 3% of a value inferred from its lifetime on graphite, and Si's bond in graphene's vacancy within 4% of its imaged length. Six of seven observed sites or moments are right. The exception is H on h-BN, which is seen on B in a thin film, and here rests unbonded. Nothing is checked for the chalcogenides, or for a barrier at a defect. The search can miss a lower path or minimum. Two random cases that were searched again, harder and from another seed, gave the same within 1 meV, which is too few to say how often. The cell's size is still untested for atoms. The other functionals are at the main one's lattice constant, so part of their spread is strain. In graphene and h-BN, RPBE gains about 0.8 eV for each Å by which the sheet's bonds lengthen in all, which can be most of a low barrier, and rev-vdW-DF2 a third of that. "], "members": [{"member": "no defect", "note": "In r²SCAN+rVV10 a minimum with an atom of the sheet out of its place lies 1.41 eV deeper.", "r²SCAN+rVV10": 1.21, "HSE06+D3(BJ)": 1.38, "rev-vdW-DF2": 1.25, "RPBE+D3(0)": 1.31}, {"member": "one Se vacancy in the upper face", "r²SCAN+rVV10": 4.56, "HSE06+D3(BJ)": 5.21, "rev-vdW-DF2": 4.47, "RPBE+D3(0)": 4.26}, {"member": "two Se vacancies, one in each face and as close as they can be", "r²SCAN+rVV10": 4.21, "HSE06+D3(BJ)": 4.84, "rev-vdW-DF2": 4.04, "RPBE+D3(0)": 3.81}], "agreement": {"margin": 0.1, "all methods": {"on_each_member's_sign": {"agree": 3, "disagree": 0}, "on_each_pair's_order": {"agree": 3, "disagree": 0}}, "HSE06+D3(BJ) against r²SCAN+rVV10": {"on_each_member's_sign": {"agree": 3, "disagree": 0}, "on_each_pair's_order": {"agree": 3, "disagree": 0}, "mean_difference": 0.483, "mean_absolute_difference_as_percent_of_the_mean_size": 14.5, "mean_absolute_difference_in_changes_between_members_as_percent_of_their_mean_size": 14.3}, "rev-vdW-DF2 against r²SCAN+rVV10": {"on_each_member's_sign": {"agree": 3, "disagree": 0}, "on_each_pair's_order": {"agree": 3, "disagree": 0}, "mean_difference": -0.0733, "mean_absolute_difference_as_percent_of_the_mean_size": 3.0, "mean_absolute_difference_in_changes_between_members_as_percent_of_their_mean_size": 6.3}, "RPBE+D3(0) against r²SCAN+rVV10": {"on_each_member's_sign": {"agree": 3, "disagree": 0}, "on_each_pair's_order": {"agree": 3, "disagree": 0}, "mean_difference": -0.2, "mean_absolute_difference_as_percent_of_the_mean_size": 8.0, "mean_absolute_difference_in_changes_between_members_as_percent_of_their_mean_size": 14.9}}}]}